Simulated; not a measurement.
{"material": "amorphous SiO₂/largely crystalline HfO₂ with an oxide layer of 75% Li and 25% Y", "family": "dipole layers between amorphous silica and largely crystalline hafnia", "design": {"dopant": "Y", "codopant": "Li", "share": 75}, "added_cations_1e14_per_cm2": {"Li": 5.44, "Y": 1.81}, "method": "Learned potentials made this structure. NEP89 quenched the two films, and PET-MAD relaxed them, and then, with every mass set to 25 u, melted the middle of the stack at 5000 K, held it at 3200 K for 4.5 ps, cooled it to 1400 K in 9 ps and then to 100 K, and relaxed it. r²SCAN at 500 eV (PAW, Γ point, dipole correction) then relaxed it for up to 12 steps, towards 0.12 eV/Å. Atoms tagged 0 stayed where the potentials put them, and those tagged 2 moved as one body. The undoped stacks' and crystalline oxides' values were calculated beforehand in the DFT code, with the same PAW files. A threshold shift is the vacuum step of a blank, which is the same stack with a layer of HfO₂, less this stack's.", "check_against_measurements": "This method missed its check: for six elements, differences between mean shifts were 0.32 V off, where 0.25 was allowed and predicting no change gives 0.44. That supports a large change's direction, and not its size. The other quantities are unchecked. No measured shift was compared for Li. Measured with Y alone, in other stacks: −0.14 V for 0.1 nm of its oxide, and −0.22 V for 0.7 nm (Zheng et al., IEEE Transactions on Electron Devices, 2022).", "limits": "There is no silicon channel, gate metal or fixed charge, and the layer was put at the interface by hand. The potentials have no explicit long-range electrostatics. PET-MAD's energies favour large dipoles more than r²SCAN's do, so it probably exaggerates differences between layers. The slab's free faces can set its gap. The melt's height is fixed by an assumed volume for each oxide, which the added thickness mostly repeats.", "note": "This is one small glass. Its step scatters from glass to glass by 0.6 to 1.2 V, depending on the layer, so only the mean of many is a prediction. A state's shares are as the DFT code divides it among the atoms, and another division would give other shares.", "zero_of_the_shifts": "The blank only adds HfO₂ to HfO₂, which should shift nothing, yet its vacuum step lies 0.26 ± 0.05 V from that of the stack with no layer, for an unknown cause. So the zero of these shifts is unsure by about that much, and those from the blank were mostly more negative than the measured ones.", "threshold_shift_of_all_cells_V": {"mean": -0.751, "standard_error": 0.082, "cells": 127, "mean_from_the_stack_with_no_layer": -0.49}, "r2SCAN": {"vacuum_step_hafnia_less_silica_eV": 0.793, "slab_gap_eV": 3.552, "highest_filled_state_shares": {"Si": 0.0, "O": 0.95, "Hf": 0.04, "Li": 0.0, "Y": 0.0}, "lowest_empty_state_shares": {"Si": 0.27, "O": 0.69, "Hf": 0.01, "Li": 0.03, "Y": 0.0}, "threshold_shift_V": -2.198, "largest_force_left_eV_per_angstrom": 0.08, "dopants": {"Li": {"effective_coordination_number": 3.11, "oxygen_bond_angstrom": 1.953, "share_of_its_oxygens_on_Si": 0.53, "share_of_its_oxygens_on_Hf": 0.53}, "Y": {"effective_coordination_number": 4.73, "oxygen_bond_angstrom": 2.203, "share_of_its_oxygens_on_Si": 0.33, "share_of_its_oxygens_on_Hf": 0.67}}, "Si_O_Si_bridges": 44, "oxygens_on_one_Si": 8, "O_O_bonds": 0}, "structure_from_the_learned_potentials": {"cell_angstrom": [10.5, 10.5, 28.0], "elements": "Si O Si O O Si Si O Si O O O O Si O Si O O O O Si O Si O O Si Si Si O O O O Si O O Si O O O Si O O O Si O Si O O O O O O O Si Si O O O O O O O Si Si Si O Si O O Si O O O Hf O O O Hf Hf O Hf O O O O O O O O O O Hf O O O Hf O O O Hf O O O O O Hf O O O Hf O Hf O Hf Hf O Hf O O O O O Hf Hf O Hf Hf O O O Hf O Hf Hf O O Hf O O O Hf O Hf Hf O Li Li Li Li O Li O O O Li Y Y O", "tags": "00001100011011111111101000011110101011010100110101001100111000000000110012211121221212212221111111212211222122122122121112221111221221122122211111111111111111", "positions_angstrom": [[4.75, 7.036, 8.686], [2.42, 5.132, 5.94], [0.911, 1.338, 6.205], [9.968, 1.146, 5.436], [7.132, 9.225, 10.761], [7.238, 5.506, 9.363], [4.015, 5.354, 6.318], [6.361, 6.863, 8.896], [9.177, 10.267, 5.869], [10.251, 8.174, 9.93], [5.63, 0.764, 11.81], [8.077, 5.046, 8.039], [1.786, 3.851, 12.534], [4.218, 0.718, 11.042], [6.245, 4.511, 10.069], [0.165, 8.28, 11.537], [3.112, 4.307, 10.351], [9.544, 9.722, 16.416], [4.479, 0.917, 9.429], [2.164, 8.813, 9.286], [1.734, 4.643, 9.476], [4.184, 5.686, 7.927], [2.964, 8.447, 10.649], [8.884, 2.545, 8.151], [4.571, 6.675, 5.53], [6.017, 2.934, 6.293], [1.333, 4.062, 6.534], [7.022, 0.235, 11.114], [1.764, 7.895, 11.642], [9.702, 4.607, 12.325], [3.571, 9.76, 11.319], [9.097, 10.41, 7.509], [0.348, 3.593, 11.838], [2.568, 8.235, 5.549], [3.226, 1.904, 11.494], [8.727, 3.839, 7.178], [10.459, 9.809, 12.123], [7.072, 1.18, 9.731], [7.56, 3.459, 6.088], [8.793, 5.908, 11.915], [10.188, 4.301, 6.54], [8.249, 0.795, 12.049], [1.618, 2.688, 5.699], [0.97, 7.788, 8.902], [1.408, 6.226, 9.173], [9.771, 0.718, 11.546], [4.386, 8.223, 7.626], [0.005, 2.033, 12.126], [6.209, 0.022, 7.545], [9.874, 0.71, 9.929], [0.701, 8.116, 7.367], [10.209, 9.089, 5.349], [0.513, 3.924, 10.249], [3.231, 3.502, 11.869], [6.171, 10.5, 5.915], [0.667, 1.459, 7.805], [8.44, 6.095, 10.32], [4.48, 3.836, 12.799], [4.064, 7.34, 10.142], [5.818, 1.536, 5.454], [7.659, 10.104, 5.339], [1.819, 3.884, 8.055], [4.148, 8.184, 6.003], [5.887, 1.155, 8.655], [1.2, 8.951, 6.063], [4.926, 4.071, 5.9], [9.696, 1.158, 8.395], [5.078, 9.391, 5.414], [1.324, 4.65, 15.332], [0.516, 6.042, 15.531], [1.77, 10.483, 6.075], [5.759, 2.565, 7.864], [3.727, 6.026, 16.965], [4.183, 2.512, 22.237], [0.183, 9.516, 20.648], [6.565, 4.195, 18.939], [6.333, 2.456, 16.966], [5.362, 9.52, 18.568], [6.849, 7.762, 21.134], [1.445, 9.365, 17.078], [4.186, 6.011, 22.236], [3.04, 0.763, 22.658], [6.518, 7.776, 19.067], [5.482, 7.761, 22.606], [1.109, 6.264, 17.107], [0.185, 6.014, 20.648], [5.433, 9.515, 20.65], [9.716, 7.229, 12.308], [0.23, 4.262, 22.603], [7.959, 2.512, 20.845], [7.961, 6.013, 20.843], [2.496, 4.316, 17.259], [4.096, 7.783, 18.858], [6.89, 4.19, 15.145], [4.055, 4.193, 18.629], [5.33, 5.999, 18.496], [9.408, 5.916, 15.61], [1.318, 0.746, 18.858], [8.289, 4.263, 22.656], [10.314, 6.125, 18.686], [5.43, 2.514, 20.65], [3.041, 7.764, 22.658], [4.025, 0.7, 18.321], [1.37, 7.761, 19.069], [0.18, 2.512, 20.645], [9.435, 2.512, 22.233], [3.039, 4.263, 22.661], [7.43, 5.791, 12.701], [5.481, 4.262, 22.606], [9.438, 9.512, 22.236], [6.453, 0.756, 19.08], [9.434, 6.012, 22.233], [0.233, 0.764, 22.605], [7.642, 4.01, 17.074], [1.598, 4.263, 21.132], [2.711, 9.514, 20.846], [2.414, 0.924, 17.062], [5.434, 6.012, 20.649], [9.32, 7.813, 18.478], [9.225, 4.463, 18.498], [1.317, 4.355, 18.953], [8.292, 0.765, 22.66], [4.185, 9.513, 22.235], [6.848, 0.763, 21.135], [6.785, 6.032, 17.068], [10.331, 9.599, 18.479], [0.524, 9.444, 15.277], [0.967, 7.491, 14.883], [2.708, 2.514, 20.847], [2.712, 6.012, 20.846], [5.146, 2.432, 18.544], [5.481, 0.764, 22.607], [1.598, 0.762, 21.131], [2.72, 7.724, 17.496], [3.641, 2.67, 16.537], [7.96, 9.513, 20.852], [1.6, 7.763, 21.132], [6.656, 9.564, 16.997], [8.291, 7.76, 22.66], [0.232, 7.764, 22.604], [6.847, 4.263, 21.132], [9.266, 0.757, 18.704], [5.526, 9.519, 15.382], [10.24, 2.519, 18.481], [3.976, 9.165, 16.618], [7.769, 0.765, 17.468], [7.67, 7.88, 17.645], [7.977, 8.12, 9.721], [4.745, 3.968, 9.166], [6.16, 8.011, 14.422], [6.013, 4.703, 11.953], [9.108, 2.659, 16.767], [5.4, 0.774, 14.611], [1.648, 0.539, 15.188], [0.168, 3.018, 15.544], [7.337, 6.291, 14.825], [5.216, 2.814, 14.896], [1.222, 2.573, 17.094]]}, "structure_after_r2SCAN": {"cell_angstrom": [10.5, 10.5, 28.0], "elements": "Si O Si O O Si Si O Si O O O O Si O Si O O O O Si O Si O O Si Si Si O O O O Si O O Si O O O Si O O O Si O Si O O O O O O O Si Si O O O O O O O Si Si Si O Si O O Si O O O Hf O O O Hf Hf O Hf O O O O O O O O O O Hf O O O Hf O O O Hf O O O O O Hf O O O Hf O Hf O Hf Hf O Hf O O O O O Hf Hf O Hf Hf O O O Hf O Hf Hf O O Hf O O O Hf O Hf Hf O Li Li Li Li O Li O O O Li Y Y O", "tags": "00001100011011111111101000011110101011010100110101001100111000000000110012211121221212212221111111212211222122122122121112221111221221122122211111111111111111", "positions_angstrom": [[4.75, 7.036, 8.686], [2.42, 5.132, 5.94], [0.911, 1.338, 6.205], [9.968, 1.146, 5.436], [7.15, 9.21, 10.782], [7.239, 5.509, 9.373], [4.015, 5.354, 6.318], [6.361, 6.863, 8.896], [9.177, 10.267, 5.869], [10.269, 8.192, 9.941], [5.615, 0.757, 11.808], [8.077, 5.046, 8.039], [1.682, 3.913, 12.501], [4.2, 0.779, 11.051], [6.243, 4.515, 10.08], [0.178, 8.308, 11.561], [3.032, 4.353, 10.305], [8.831, 10.459, 16.266], [4.478, 0.954, 9.431], [2.172, 8.809, 9.266], [1.659, 4.66, 9.456], [4.184, 5.686, 7.927], [2.965, 8.482, 10.644], [8.884, 2.545, 8.151], [4.571, 6.675, 5.53], [6.017, 2.934, 6.293], [1.333, 4.062, 6.534], [7.002, 0.219, 11.125], [1.774, 7.92, 11.635], [9.532, 4.603, 12.331], [3.508, 9.835, 11.289], [9.097, 10.41, 7.509], [0.234, 3.653, 11.829], [2.568, 8.235, 5.549], [3.233, 1.997, 11.473], [8.727, 3.839, 7.178], [10.441, 9.849, 12.093], [7.066, 1.156, 9.733], [7.56, 3.459, 6.088], [8.711, 5.986, 11.964], [10.188, 4.301, 6.54], [8.233, 0.791, 12.048], [1.618, 2.688, 5.699], [0.97, 7.788, 8.902], [1.383, 6.23, 9.122], [9.747, 0.738, 11.519], [4.386, 8.223, 7.626], [-0.055, 2.08, 12.054], [6.209, 0.022, 7.545], [9.854, 0.696, 9.911], [0.701, 8.116, 7.367], [10.209, 9.089, 5.349], [0.412, 4.005, 10.237], [3.128, 3.596, 11.818], [6.171, 10.5, 5.915], [0.667, 1.459, 7.805], [8.423, 6.111, 10.337], [4.328, 4.113, 12.698], [4.07, 7.372, 10.138], [5.818, 1.536, 5.454], [7.659, 10.104, 5.339], [1.819, 3.884, 8.055], [4.148, 8.184, 6.003], [5.887, 1.155, 8.655], [1.2, 8.951, 6.063], [4.926, 4.071, 5.9], [9.696, 1.158, 8.395], [5.078, 9.391, 5.414], [0.636, 5.416, 15.153], [-0.137, 6.81, 15.393], [1.77, 10.483, 6.075], [5.759, 2.565, 7.864], [2.959, 6.771, 16.895], [3.292, 3.28, 22.133], [-0.708, 10.284, 20.545], [5.702, 4.967, 18.839], [5.552, 3.165, 16.924], [4.538, 10.258, 18.447], [5.958, 8.53, 21.03], [0.715, 10.162, 17.009], [3.295, 6.779, 22.132], [2.149, 1.531, 22.555], [5.674, 8.519, 18.935], [4.591, 8.529, 22.502], [0.341, 6.965, 17.004], [-0.706, 6.782, 20.544], [4.543, 10.283, 20.546], [9.736, 7.236, 12.296], [-0.661, 5.03, 22.499], [7.068, 3.28, 20.741], [7.071, 6.781, 20.739], [1.703, 5.072, 17.206], [3.24, 8.548, 18.794], [6.14, 4.884, 15.076], [3.207, 4.933, 18.566], [4.523, 6.769, 18.386], [8.754, 6.741, 15.383], [0.457, 1.561, 18.745], [7.399, 5.031, 22.552], [9.491, 6.897, 18.572], [4.54, 3.282, 20.546], [2.151, 8.531, 22.554], [3.18, 1.404, 18.188], [0.505, 8.522, 18.948], [-0.711, 3.279, 20.542], [8.544, 3.279, 22.129], [2.148, 5.031, 22.557], [7.315, 6.033, 12.688], [4.59, 5.03, 22.502], [8.547, 10.28, 22.133], [5.584, 1.503, 18.976], [8.543, 6.779, 22.13], [-0.658, 1.532, 22.502], [6.818, 4.762, 17.039], [0.707, 5.031, 21.029], [1.821, 10.282, 20.742], [1.579, 1.726, 16.965], [4.543, 6.78, 20.545], [8.49, 8.573, 18.32], [8.391, 5.242, 18.404], [0.472, 5.115, 18.857], [7.401, 1.532, 22.557], [3.294, 10.281, 22.131], [5.957, 1.531, 21.031], [6.019, 6.775, 16.929], [9.509, 10.349, 18.354], [-0.15, 10.188, 15.191], [0.42, 8.254, 14.82], [1.818, 3.282, 20.744], [1.821, 6.78, 20.742], [4.286, 3.155, 18.458], [4.591, 1.532, 22.504], [0.707, 1.53, 21.027], [1.92, 8.466, 17.404], [2.871, 3.405, 16.495], [7.069, 10.281, 20.749], [0.709, 8.531, 21.028], [5.879, 10.311, 16.883], [7.4, 8.528, 22.556], [-0.659, 8.532, 22.501], [5.956, 5.031, 21.028], [8.433, 1.504, 18.562], [4.804, 10.137, 15.255], [9.428, 3.269, 18.379], [3.258, 9.778, 16.474], [6.904, 1.516, 17.392], [6.831, 8.599, 17.508], [8.019, 8.086, 9.779], [4.722, 3.966, 9.218], [5.519, 8.656, 14.265], [5.954, 4.832, 11.998], [8.31, 3.456, 16.661], [4.631, 1.393, 14.482], [0.917, 1.306, 15.068], [-0.674, 3.893, 15.474], [6.683, 6.926, 14.651], [4.526, 3.421, 14.923], [0.405, 3.375, 16.966]]}, "run_times": ["melt and quench of 2 cells with the learned potential PET-MAD, 64 runs (158 atoms): 1,985 to 5,179 s each on 4 vCPUs (AMD EPYC, Intel Xeon).", "r²SCAN relaxation, 127 runs (158 atoms): 90 to 595 s each on 16 vCPUs (AMD EPYC, Intel Xeon).", "HSE06 single point, 4 runs (158 atoms): 403 to 1,016 s each on 16 vCPUs (AMD EPYC, Intel Xeon)."]}